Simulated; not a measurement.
{"material": "amorphous Al₀.₆Ge₀.₄O₁.₇ on 4H-SiC", "family": "amorphous insulators on GaN and silicon carbide", "design": {"channel": "4H-SiC", "host": "Al", "guest": "Ge", "share": 0.4, "nitrogen": 0}, "what": "one periodic stack of amorphous Al₀.₆Ge₀.₄O₁.₇ and 4H-SiC(0001), with two interfaces", "formula": "Al24C120Ge16H24O80Si120", "method": "Quenched from the melt with the learned potential PET-MAD, and partly relaxed in r²SCAN with the channel's inner planes held. The barriers use this stack's line-up, HSE06 edges for the channel, and dielectric-dependent PBE0 edges for the vibrating glass. The channel is two mirrored halves, whose backs are capped with hydrogen and face each other across a gap.", "check_against_measurements": {"summary": "Barriers for holes were compared with 18 photoemission values from three groups, mostly of simple oxides on GaN. A change of insulator within one group's values was 0.63 eV off, against 1.03 eV for predicting no change, but among the metal oxides alone it was hardly better than predicting no change. Barriers for electrons failed the same check (1.6 eV off, no better than no change), and oxynitrides, the interface's own dipole and the other properties are unchecked.", "properties": {"barrier for holes": {"bar": "missed, with an error in a change of 0.63 eV, where 0.5 was allowed and predicting no change gives 1.03", "least_change_taken_as_resolved": "0.65 eV"}}, "failed": {"barrier for electrons": "an error in a change of 1.63 eV, against a bar of 0.50 and 1.60 for predicting no change"}}, "known_limit": "Against 12 measured cases on GaN and SiC, ten of this method's conduction edges were within about 0.8 eV, as often high as low. MgO's was about 3 eV too low, and that of an oxide of Al and Ti 1.5 eV too high. So a change in the barrier for electrons between insulators was no better than predicting none.", "caveats": ["By our own rule, a cell is partly crystallised if its cations' strongest Bragg peak is over half a perfect crystal's. Glassy ones have 0.15 to 0.4 of it, and some lie between.", "The hybrid's gaps of these glasses can miss those of real films by about 2 eV either way. Silica's is 9.9 eV against a measured 8.9 (Afanas'ev and Stesmans, 2000), and MgO's barriers on GaN are 2.3 eV for holes and 0.1 for electrons, against a measured 1.2 and 2.8 (Supardan and colleagues, 2019)."], "against_photoemission": "This very pair wasn't compared. In the check's Al₂O₃ on 4H-SiC, the insulator's conduction edge over the channel's valence edge is 0.82 eV below one group's measured value, and the barrier for holes is 0.71 eV above one group's measured value. This design may miss by another amount.", "quench_ps": 13.8, "partly_crystallised": false, "strongest_bragg_peak_of_the_cations": 0.245, "barriers_ev": {"electrons": -0.025, "holes": 3.66}, "r2scan_gap_at_one_k_point_ev": 1.923, "largest_force_left_ev_angstrom": 0.083, "structure_from_learned_potential": {"lattice_angstrom": [[9.228, 5.328, 0.0], [-9.228, 5.328, 0.0], [0.0, 0.0, 44.801]], "sites_fractional": [["Si", 0.9992, 0.4965, 0.6123], ["Si", 0.163, 0.8301, 0.6097], ["Si", 0.9966, 0.0015, 0.6098], ["Si", 0.1671, 0.3373, 0.6113], ["Si", 0.3432, 0.6695, 0.6131], ["Si", 0.3258, 0.159, 0.6139], ["Si", 0.5011, 0.503, 0.6135], ["Si", 0.6691, 0.839, 0.6103], ["Si", 0.4986, 0.0021, 0.6125], ["Si", 0.6701, 0.3362, 0.6139], ["Si", 0.8387, 0.6686, 0.6127], ["Si", 0.8346, 0.1687, 0.6097], ["C", 0.1698, 0.6643, 0.599], ["C", 0.3312, 0.9992, 0.5976], ["C", 0.167, 0.1677, 0.5982], ["C", 0.3366, 0.5016, 0.5978], ["C", 0.5023, 0.8375, 0.5975], ["C", 0.4972, 0.3309, 0.601], ["C", 0.6694, 0.6687, 0.5989], ["C", 0.8324, 0.0016, 0.5961], ["C", 0.6663, 0.1685, 0.5982], ["C", 0.8348, 0.5016, 0.598], ["C", 0.9984, 0.8346, 0.5967], ["C", 0.0004, 0.3341, 0.5963], ["Si", 0.1675, 0.6656, 0.5561], ["Si", 0.3332, 0.0004, 0.5556], ["Si", 0.1674, 0.167, 0.5557], ["Si", 0.334, 0.5005, 0.5558], ["Si", 0.5001, 0.8341, 0.5556], ["Si", 0.499, 0.3326, 0.5569], ["Si", 0.6671, 0.6667, 0.556], ["Si", 0.8328, 0.0, 0.5546], ["Si", 0.6664, 0.1673, 0.5559], ["Si", 0.8335, 0.5001, 0.5559], ["Si", 0.9992, 0.8331, 0.5551], ["Si", 0.0001, 0.3338, 0.555], ["C", 0.1667, 0.5, 0.5416], ["C", 0.3333, 0.8333, 0.5416], ["C", 0.1667, 1.0, 0.5416], ["C", 0.3333, 0.3333, 0.5416], ["C", 0.5, 0.6667, 0.5416], ["C", 0.5, 0.1667, 0.5416], ["C", 0.6667, 0.5, 0.5416], ["C", 0.8333, 0.8333, 0.5416], ["C", 0.6667, 1.0, 0.5416], ["C", 0.8333, 0.3333, 0.5416], ["C", 0.0, 0.6667, 0.5416], ["C", 0.0, 0.1667, 0.5416], ["Si", 0.1667, 0.5, 0.4993], ["Si", 0.3333, 0.8333, 0.4993], ["Si", 0.1667, 1.0, 0.4993], ["Si", 0.3333, 0.3333, 0.4993], ["Si", 0.5, 0.6667, 0.4993], ["Si", 0.5, 0.1667, 0.4993], ["Si", 0.6667, 0.5, 0.4993], ["Si", 0.8333, 0.8333, 0.4993], ["Si", 0.6667, 1.0, 0.4993], ["Si", 0.8333, 0.3333, 0.4993], ["Si", 0.0, 0.6667, 0.4993], ["Si", 0.0, 0.1667, 0.4993], ["C", 0.1667, 0.6667, 0.4852], ["C", 0.3333, 0.0, 0.4852], ["C", 0.1667, 0.1667, 0.4852], ["C", 0.3333, 0.5, 0.4852], ["C", 0.5, 0.8333, 0.4852], ["C", 0.5, 0.3333, 0.4852], ["C", 0.6667, 0.6667, 0.4852], ["C", 0.8333, 0.0, 0.4852], ["C", 0.6667, 0.1667, 0.4852], ["C", 0.8333, 0.5, 0.4852], ["C", 0.0, 0.8333, 0.4852], ["C", 0.0, 0.3333, 0.4852], ["Si", 0.1667, 0.6667, 0.4431], ["Si", 0.3333, 0.0, 0.4431], ["Si", 0.1667, 0.1667, 0.4431], ["Si", 0.3333, 0.5, 0.4431], ["Si", 0.5, 0.8333, 0.4431], ["Si", 0.5, 0.3333, 0.4431], ["Si", 0.6667, 0.6667, 0.4431], ["Si", 0.8333, 0.0, 0.4431], ["Si", 0.6667, 0.1667, 0.4431], ["Si", 0.8333, 0.5, 0.4431], ["Si", 0.0, 0.8333, 0.4431], ["Si", 0.0, 0.3333, 0.4431], ["C", 1.0, 0.5, 0.4292], ["C", 0.1667, 0.8333, 0.4292], ["C", 0.0, 0.0, 0.4292], ["C", 0.1667, 0.3333, 0.4292], ["C", 0.3333, 0.6667, 0.4292], ["C", 0.3333, 0.1667, 0.4292], ["C", 0.5, 0.5, 0.4292], ["C", 0.6667, 0.8333, 0.4292], ["C", 0.5, 1.0, 0.4292], ["C", 0.6667, 0.3333, 0.4292], ["C", 0.8333, 0.6667, 0.4292], ["C", 0.8333, 0.1667, 0.4292], ["Si", 1.0, 0.5, 0.3869], ["Si", 0.1667, 0.8333, 0.3869], ["Si", 0.0, 0.0, 0.3869], ["Si", 0.1667, 0.3333, 0.3869], ["Si", 0.3333, 0.6667, 0.3869], ["Si", 0.3333, 0.1667, 0.3869], ["Si", 0.5, 0.5, 0.3869], ["Si", 0.6667, 0.8333, 0.3869], ["Si", 0.5, 1.0, 0.3869], ["Si", 0.6667, 0.3333, 0.3869], ["Si", 0.8333, 0.6667, 0.3869], ["Si", 0.8333, 0.1667, 0.3869], ["C", 0.1667, 0.6667, 0.3728], ["C", 0.3333, 0.0, 0.3728], ["C", 0.1667, 0.1667, 0.3728], ["C", 0.3333, 0.5, 0.3728], ["C", 0.5, 0.8333, 0.3728], ["C", 0.5, 0.3333, 0.3728], ["C", 0.6667, 0.6667, 0.3728], ["C", 0.8333, 0.0, 0.3728], ["C", 0.6667, 0.1667, 0.3728], ["C", 0.8333, 0.5, 0.3728], ["C", 0.0, 0.8333, 0.3728], ["C", 0.0, 0.3333, 0.3728], ["H", 0.1667, 0.6667, 0.3489], ["H", 0.3333, 0.0, 0.3489], ["H", 0.1667, 0.1667, 0.3489], ["H", 0.3333, 0.5, 0.3489], ["H", 0.5, 0.8333, 0.3489], ["H", 0.5, 0.3333, 0.3489], ["H", 0.6667, 0.6667, 0.3489], ["H", 0.8333, 0.0, 0.3489], ["H", 0.6667, 0.1667, 0.3489], ["H", 0.8333, 0.5, 0.3489], ["H", 0.0, 0.8333, 0.3489], ["H", 0.0, 0.3333, 0.3489], ["Si", 0.0016, 0.5045, 0.0001], ["Si", 0.1705, 0.8368, 0.0003], ["Si", 0.0021, 0.0036, 0.9979], ["Si", 0.1713, 0.3373, 0.0], ["Si", 0.3364, 0.6726, 0.9992], ["Si", 0.333, 0.1698, 0.0], ["Si", 0.5024, 0.5028, 0.0007], ["Si", 0.6689, 0.8363, 0.9999], ["Si", 0.5025, 0.0036, 0.0012], ["Si", 0.6608, 0.33, 0.998], ["Si", 0.8346, 0.6688, 0.0003], ["Si", 0.8399, 0.1782, 0.9973], ["C", 0.1685, 0.6691, 0.0141], ["C", 0.3355, 0.0035, 0.0147], ["C", 0.1663, 0.168, 0.0138], ["C", 0.3365, 0.5057, 0.0136], ["C", 0.5026, 0.8366, 0.014], ["C", 0.5001, 0.3356, 0.0143], ["C", 0.6691, 0.6704, 0.0149], ["C", 0.8358, 0.0068, 0.0118], ["C", 0.6706, 0.1698, 0.0132], ["C", 0.8309, 0.499, 0.0129], ["C", 0.0023, 0.8365, 0.013], ["C", 0.0034, 0.3382, 0.0136], ["Si", 0.167, 0.6669, 0.0561], ["Si", 0.3336, 0.0007, 0.0563], ["Si", 0.1663, 0.1664, 0.0558], ["Si", 0.3338, 0.5012, 0.0559], ["Si", 0.5004, 0.8336, 0.0562], ["Si", 0.5003, 0.3337, 0.0561], ["Si", 0.667, 0.6672, 0.0564], ["Si", 0.8339, 0.0018, 0.0552], ["Si", 0.6678, 0.1674, 0.0557], ["Si", 0.8323, 0.4994, 0.0556], ["Si", 0.0005, 0.8342, 0.0557], ["Si", 0.0002, 0.3337, 0.0558], ["C", 0.1667, 0.5, 0.0701], ["C", 0.3333, 0.8333, 0.0701], ["C", 0.1667, 1.0, 0.0701], ["C", 0.3333, 0.3333, 0.0701], ["C", 0.5, 0.6667, 0.0701], ["C", 0.5, 0.1667, 0.0701], ["C", 0.6667, 0.5, 0.0701], ["C", 0.8333, 0.8333, 0.0701], ["C", 0.6667, 1.0, 0.0701], ["C", 0.8333, 0.3333, 0.0701], ["C", 0.0, 0.6667, 0.0701], ["C", 0.0, 0.1667, 0.0701], ["Si", 0.1667, 0.5, 0.1124], ["Si", 0.3333, 0.8333, 0.1124], ["Si", 0.1667, 1.0, 0.1124], ["Si", 0.3333, 0.3333, 0.1124], ["Si", 0.5, 0.6667, 0.1124], ["Si", 0.5, 0.1667, 0.1124], ["Si", 0.6667, 0.5, 0.1124], ["Si", 0.8333, 0.8333, 0.1124], ["Si", 0.6667, 1.0, 0.1124], ["Si", 0.8333, 0.3333, 0.1124], ["Si", 0.0, 0.6667, 0.1124], ["Si", 0.0, 0.1667, 0.1124], ["C", 0.1667, 0.6667, 0.1265], ["C", 0.3333, 0.0, 0.1265], ["C", 0.1667, 0.1667, 0.1265], ["C", 0.3333, 0.5, 0.1265], ["C", 0.5, 0.8333, 0.1265], ["C", 0.5, 0.3333, 0.1265], ["C", 0.6667, 0.6667, 0.1265], ["C", 0.8333, 0.0, 0.1265], ["C", 0.6667, 0.1667, 0.1265], ["C", 0.8333, 0.5, 0.1265], ["C", 0.0, 0.8333, 0.1265], ["C", 0.0, 0.3333, 0.1265], ["Si", 0.1667, 0.6667, 0.1686], ["Si", 0.3333, 0.0, 0.1686], ["Si", 0.1667, 0.1667, 0.1686], ["Si", 0.3333, 0.5, 0.1686], ["Si", 0.5, 0.8333, 0.1686], ["Si", 0.5, 0.3333, 0.1686], ["Si", 0.6667, 0.6667, 0.1686], ["Si", 0.8333, 0.0, 0.1686], ["Si", 0.6667, 0.1667, 0.1686], ["Si", 0.8333, 0.5, 0.1686], ["Si", 0.0, 0.8333, 0.1686], ["Si", 0.0, 0.3333, 0.1686], ["C", 1.0, 0.5, 0.1825], ["C", 0.1667, 0.8333, 0.1825], ["C", 0.0, 0.0, 0.1825], ["C", 0.1667, 0.3333, 0.1825], ["C", 0.3333, 0.6667, 0.1825], ["C", 0.3333, 0.1667, 0.1825], ["C", 0.5, 0.5, 0.1825], ["C", 0.6667, 0.8333, 0.1825], ["C", 0.5, 1.0, 0.1825], ["C", 0.6667, 0.3333, 0.1825], ["C", 0.8333, 0.6667, 0.1825], ["C", 0.8333, 0.1667, 0.1825], ["Si", 1.0, 0.5, 0.2248], ["Si", 0.1667, 0.8333, 0.2248], ["Si", 0.0, 0.0, 0.2248], ["Si", 0.1667, 0.3333, 0.2248], ["Si", 0.3333, 0.6667, 0.2248], ["Si", 0.3333, 0.1667, 0.2248], ["Si", 0.5, 0.5, 0.2248], ["Si", 0.6667, 0.8333, 0.2248], ["Si", 0.5, 1.0, 0.2248], ["Si", 0.6667, 0.3333, 0.2248], ["Si", 0.8333, 0.6667, 0.2248], ["Si", 0.8333, 0.1667, 0.2248], ["C", 0.1667, 0.6667, 0.2389], ["C", 0.3333, 0.0, 0.2389], ["C", 0.1667, 0.1667, 0.2389], ["C", 0.3333, 0.5, 0.2389], ["C", 0.5, 0.8333, 0.2389], ["C", 0.5, 0.3333, 0.2389], ["C", 0.6667, 0.6667, 0.2389], ["C", 0.8333, 0.0, 0.2389], ["C", 0.6667, 0.1667, 0.2389], ["C", 0.8333, 0.5, 0.2389], ["C", 0.0, 0.8333, 0.2389], ["C", 0.0, 0.3333, 0.2389], ["H", 0.1667, 0.6667, 0.2628], ["H", 0.3333, 0.0, 0.2628], ["H", 0.1667, 0.1667, 0.2628], ["H", 0.3333, 0.5, 0.2628], ["H", 0.5, 0.8333, 0.2628], ["H", 0.5, 0.3333, 0.2628], ["H", 0.6667, 0.6667, 0.2628], ["H", 0.8333, 0.0, 0.2628], ["H", 0.6667, 0.1667, 0.2628], ["H", 0.8333, 0.5, 0.2628], ["H", 0.0, 0.8333, 0.2628], ["H", 0.0, 0.3333, 0.2628], ["Ge", 0.3436, 0.2651, 0.7809], ["Al", 0.396, 0.8456, 0.7928], ["Al", 0.5203, 0.4802, 0.8975], ["O", 0.3367, 0.1726, 0.964], ["O", 0.9982, 0.0039, 0.9618], ["Al", 0.3764, 0.0257, 0.6741], ["Ge", 0.3351, 0.8454, 0.9455], ["O", 0.354, 0.4797, 0.9058], ["Al", 0.9849, 0.5471, 0.7339], ["O", 0.0926, 0.4138, 0.9159], ["O", 0.451, 0.7119, 0.7043], ["O", 0.0175, 0.8024, 0.8077], ["O", 0.7147, 0.7343, 0.8092], ["O", 0.0556, 0.8771, 0.9115], ["Ge", 0.7161, 0.7509, 0.8487], ["O", 0.8235, 0.6703, 0.9637], ["O", 0.462, 0.132, 0.7065], ["O", 0.6784, 0.8551, 0.648], ["O", 0.1875, 0.4312, 0.7123], ["O", 0.2511, 0.8588, 0.692], ["O", 0.0087, 0.6163, 0.8521], ["Ge", 0.1337, 0.583, 0.8326], ["O", 0.4547, 0.3751, 0.8101], ["O", 0.6854, 0.637, 0.7584], ["O", 0.8555, 0.2086, 0.9599], ["O", 0.8489, 0.1664, 0.6464], ["O", 0.2947, 0.1232, 0.652], ["O", 0.9274, 0.6053, 0.7652], ["O", 0.7, 0.8847, 0.7516], ["O", 0.8318, 0.3896, 0.909], ["O", 0.9457, 0.6092, 0.6984], ["Al", 0.831, 0.0173, 0.6694], ["Ge", 0.0159, 0.7679, 0.674], ["O", 0.9866, 0.4717, 0.6486], ["Ge", 0.1374, 0.2545, 0.725], ["O", 0.9995, 0.5118, 0.9634], ["Ge", 0.0346, 0.7912, 0.8462], ["Al", 0.6591, 0.0706, 0.7887], ["O", 0.0119, 0.4262, 0.8113], ["Al", 0.4722, 0.1732, 0.9426], ["O", 0.6637, 0.871, 0.8621], ["Ge", 0.6697, 0.2781, 0.8902], ["O", 0.7656, 0.5131, 0.8069], ["O", 0.1565, 0.3404, 0.6471], ["Al", 0.8615, 0.4285, 0.7867], ["O", 0.4593, 0.2491, 0.7543], ["Al", 0.216, 0.8945, 0.898], ["O", 0.5308, 0.3093, 0.9075], ["O", 0.2355, 0.7187, 0.8071], ["O", 0.2059, 0.9093, 0.8596], ["Al", 0.594, 0.8846, 0.7217], ["O", 0.8588, 0.6703, 0.6495], ["O", 0.1498, 0.8273, 0.6456], ["Al", 0.001, 0.3231, 0.6668], ["Al", 0.8239, 0.2103, 0.7268], ["Al", 0.1291, 0.0938, 0.6749], ["O", 0.3448, 0.6958, 0.9624], ["Al", 0.841, 0.6932, 0.7834], ["O", 0.4686, 0.034, 0.7884], ["Al", 0.2069, 0.3378, 0.9273], ["O", 0.6357, 0.3002, 0.9622], ["O", 0.2373, 0.9311, 0.7538], ["O", 0.5974, 0.5497, 0.8575], ["O", 0.8889, 0.8039, 0.861], ["O", 0.4618, 0.4735, 0.719], ["Al", 0.2409, 0.5704, 0.8974], ["Al", 0.6569, 0.5872, 0.7203], ["Al", 0.4774, 0.0868, 0.7483], ["O", 0.1746, 0.6381, 0.7362], ["O", 0.5152, 0.5138, 0.9639], ["Ge", 0.3544, 0.5534, 0.7302], ["O", 0.7281, 0.0255, 0.7002], ["Ge", 0.7768, 0.0437, 0.8804], ["O", 0.0145, 0.1698, 0.6881], ["O", 0.1803, 0.3429, 0.9645], ["O", 0.859, 0.0044, 0.9094], ["Ge", 0.0209, 0.0113, 0.9229], ["O", 0.9006, 0.3743, 0.7507], ["O", 0.4448, 0.898, 0.7388], ["O", 0.6819, 0.3464, 0.6497], ["O", 0.6417, 0.3132, 0.8534], ["O", 0.5135, 0.525, 0.6501], ["O", 0.2491, 0.3326, 0.7596], ["O", 0.7498, 0.2508, 0.8045], ["O", 0.6663, 0.821, 0.9631], ["Ge", 0.9325, 0.3699, 0.938], ["O", 0.9811, 0.0066, 0.6463], ["Ge", 0.6142, 0.4281, 0.8301], ["O", 0.3703, 0.0076, 0.9196], ["Al", 0.7977, 0.4353, 0.6797], ["O", 0.0382, 0.9187, 0.6929], ["O", 0.8954, 0.18, 0.8564], ["Al", 0.118, 0.9365, 0.7802], ["O", 0.6526, 0.104, 0.8916], ["O", 0.659, 0.6417, 0.9113], ["O", 0.4921, 0.0021, 0.9639], ["O", 0.2585, 0.7431, 0.9095], ["O", 0.42, 0.6427, 0.7642], ["Al", 0.4599, 0.2986, 0.7146], ["Al", 0.6027, 0.7388, 0.778], ["O", 0.2086, 0.1068, 0.7956], ["Ge", 0.26, 0.8187, 0.7283], ["O", 0.6618, 0.4308, 0.7064], ["Al", 0.8769, 0.0048, 0.7648], ["O", 0.9616, 0.1608, 0.7419], ["O", 0.8434, 0.0833, 0.7961], ["O", 0.1631, 0.1764, 0.9112], ["O", 0.184, 0.8366, 0.964], ["O", 0.5653, 0.8686, 0.799], ["O", 0.2358, 0.5572, 0.8588], ["O", 0.3818, 0.6802, 0.6487], ["O", 0.6663, 0.1265, 0.7495], ["O", 0.4874, 0.0081, 0.6484], ["Al", 0.895, 0.2344, 0.8204], ["O", 0.2527, 0.2005, 0.7064], ["Ge", 0.6703, 0.6688, 0.949], ["Ge", 0.5353, 0.6841, 0.6689], ["O", 0.6849, 0.7228, 0.6944], ["O", 0.948, 0.8905, 0.7652], ["O", 0.8767, 0.3295, 0.6951]]}, "structure_after_r2scan": {"lattice_angstrom": [[9.228, 5.328, 0.0], [-9.228, 5.328, 0.0], [0.0, 0.0, 44.801]], "sites_fractional": [["Si", 0.9967, 0.494, 0.6124], ["Si", 0.1605, 0.8268, 0.6104], ["Si", 0.996, 0.999, 0.61], ["Si", 0.1666, 0.3364, 0.6115], ["Si", 0.3432, 0.6674, 0.6136], ["Si", 0.3253, 0.1566, 0.614], ["Si", 0.4995, 0.4997, 0.6132], ["Si", 0.6679, 0.8364, 0.6103], ["Si", 0.4979, 0.9999, 0.6123], ["Si", 0.6677, 0.3329, 0.6135], ["Si", 0.8349, 0.6659, 0.6115], ["Si", 0.8334, 0.1664, 0.6097], ["C", 0.1686, 0.6621, 0.5996], ["C", 0.3294, 0.9961, 0.5981], ["C", 0.1661, 0.1662, 0.5987], ["C", 0.3353, 0.4996, 0.5978], ["C", 0.5014, 0.8357, 0.5977], ["C", 0.496, 0.3284, 0.6008], ["C", 0.667, 0.6665, 0.5985], ["C", 0.8319, 0.9996, 0.5963], ["C", 0.6656, 0.1663, 0.5982], ["C", 0.8328, 0.4991, 0.5979], ["C", 0.9976, 0.8328, 0.5967], ["C", 0.9993, 0.3323, 0.5965], ["Si", 0.1674, 0.6652, 0.5563], ["Si", 0.3327, 0.9996, 0.5557], ["Si", 0.1673, 0.1668, 0.5559], ["Si", 0.3337, 0.5001, 0.5559], ["Si", 0.5, 0.8337, 0.5556], ["Si", 0.4986, 0.332, 0.5567], ["Si", 0.6665, 0.6664, 0.5558], ["Si", 0.8327, 0.9997, 0.5547], ["Si", 0.6664, 0.1668, 0.5558], ["Si", 0.8333, 0.4995, 0.5558], ["Si", 0.9993, 0.8331, 0.555], ["Si", 0.9999, 0.3336, 0.5551], ["C", 0.1667, 0.5, 0.5416], ["C", 0.3333, 0.8333, 0.5416], ["C", 0.1667, 1.0, 0.5416], ["C", 0.3333, 0.3333, 0.5416], ["C", 0.5, 0.6667, 0.5416], ["C", 0.5, 0.1667, 0.5416], ["C", 0.6667, 0.5, 0.5416], ["C", 0.8333, 0.8333, 0.5416], ["C", 0.6667, 1.0, 0.5416], ["C", 0.8333, 0.3333, 0.5416], ["C", 0.0, 0.6667, 0.5416], ["C", 0.0, 0.1667, 0.5416], ["Si", 0.1667, 0.5, 0.4993], ["Si", 0.3333, 0.8333, 0.4993], ["Si", 0.1667, 1.0, 0.4993], ["Si", 0.3333, 0.3333, 0.4993], ["Si", 0.5, 0.6667, 0.4993], ["Si", 0.5, 0.1667, 0.4993], ["Si", 0.6667, 0.5, 0.4993], ["Si", 0.8333, 0.8333, 0.4993], ["Si", 0.6667, 1.0, 0.4993], ["Si", 0.8333, 0.3333, 0.4993], ["Si", 0.0, 0.6667, 0.4993], ["Si", 0.0, 0.1667, 0.4993], ["C", 0.1667, 0.6667, 0.4852], ["C", 0.3333, 0.0, 0.4852], ["C", 0.1667, 0.1667, 0.4852], ["C", 0.3333, 0.5, 0.4852], ["C", 0.5, 0.8333, 0.4852], ["C", 0.5, 0.3333, 0.4852], ["C", 0.6667, 0.6667, 0.4852], ["C", 0.8333, 0.0, 0.4852], ["C", 0.6667, 0.1667, 0.4852], ["C", 0.8333, 0.5, 0.4852], ["C", 0.0, 0.8333, 0.4852], ["C", 0.0, 0.3333, 0.4852], ["Si", 0.1667, 0.6667, 0.4431], ["Si", 0.3333, 0.0, 0.4431], ["Si", 0.1667, 0.1667, 0.4431], ["Si", 0.3333, 0.5, 0.4431], ["Si", 0.5, 0.8333, 0.4431], ["Si", 0.5, 0.3333, 0.4431], ["Si", 0.6667, 0.6667, 0.4431], ["Si", 0.8333, 0.0, 0.4431], ["Si", 0.6667, 0.1667, 0.4431], ["Si", 0.8333, 0.5, 0.4431], ["Si", 0.0, 0.8333, 0.4431], ["Si", 0.0, 0.3333, 0.4431], ["C", 1.0, 0.5, 0.4292], ["C", 0.1667, 0.8333, 0.4292], ["C", 0.0, 0.0, 0.4292], ["C", 0.1667, 0.3333, 0.4292], ["C", 0.3333, 0.6667, 0.4292], ["C", 0.3333, 0.1667, 0.4292], ["C", 0.5, 0.5, 0.4292], ["C", 0.6667, 0.8333, 0.4292], ["C", 0.5, 1.0, 0.4292], ["C", 0.6667, 0.3333, 0.4292], ["C", 0.8333, 0.6667, 0.4292], ["C", 0.8333, 0.1667, 0.4292], ["Si", 1.0, 0.5, 0.3869], ["Si", 0.1667, 0.8333, 0.3869], ["Si", 0.0, 0.0, 0.3869], ["Si", 0.1667, 0.3333, 0.3869], ["Si", 0.3333, 0.6667, 0.3869], ["Si", 0.3333, 0.1667, 0.3869], ["Si", 0.5, 0.5, 0.3869], ["Si", 0.6667, 0.8333, 0.3869], ["Si", 0.5, 1.0, 0.3869], ["Si", 0.6667, 0.3333, 0.3869], ["Si", 0.8333, 0.6667, 0.3869], ["Si", 0.8333, 0.1667, 0.3869], ["C", 0.1667, 0.6667, 0.3728], ["C", 0.3333, 0.0, 0.3728], ["C", 0.1667, 0.1667, 0.3728], ["C", 0.3333, 0.5, 0.3728], ["C", 0.5, 0.8333, 0.3728], ["C", 0.5, 0.3333, 0.3728], ["C", 0.6667, 0.6667, 0.3728], ["C", 0.8333, 0.0, 0.3728], ["C", 0.6667, 0.1667, 0.3728], ["C", 0.8333, 0.5, 0.3728], ["C", 0.0, 0.8333, 0.3728], ["C", 0.0, 0.3333, 0.3728], ["H", 0.1667, 0.6667, 0.3489], ["H", 0.3333, 0.0, 0.3489], ["H", 0.1667, 0.1667, 0.3489], ["H", 0.3333, 0.5, 0.3489], ["H", 0.5, 0.8333, 0.3489], ["H", 0.5, 0.3333, 0.3489], ["H", 0.6667, 0.6667, 0.3489], ["H", 0.8333, 0.0, 0.3489], ["H", 0.6667, 0.1667, 0.3489], ["H", 0.8333, 0.5, 0.3489], ["H", 0.0, 0.8333, 0.3489], ["H", 0.0, 0.3333, 0.3489], ["Si", 0.0, 0.5021, 0.0002], ["Si", 0.1691, 0.8344, 0.0005], ["Si", 0.0007, 0.001, 0.9982], ["Si", 0.1695, 0.335, 0.0002], ["Si", 0.3351, 0.6702, 0.9996], ["Si", 0.3316, 0.1675, 0.0002], ["Si", 0.5006, 0.5, 0.0009], ["Si", 0.6672, 0.8337, 1.0], ["Si", 0.5009, 0.0013, 0.0015], ["Si", 0.6596, 0.3275, 0.9983], ["Si", 0.8334, 0.6667, 0.0003], ["Si", 0.8383, 0.175, 0.9978], ["C", 0.167, 0.6668, 0.0141], ["C", 0.3341, 0.0016, 0.0147], ["C", 0.165, 0.1661, 0.0138], ["C", 0.3351, 0.5033, 0.0136], ["C", 0.5016, 0.8348, 0.014], ["C", 0.4989, 0.3335, 0.0143], ["C", 0.6677, 0.6681, 0.0148], ["C", 0.8344, 0.004, 0.0118], ["C", 0.6694, 0.1674, 0.0133], ["C", 0.8301, 0.4973, 0.0128], ["C", 0.0012, 0.8345, 0.013], ["C", 0.0023, 0.3362, 0.0136], ["Si", 0.1667, 0.6663, 0.0561], ["Si", 0.3332, 0.0004, 0.0564], ["Si", 0.1661, 0.1661, 0.0559], ["Si", 0.3336, 0.5008, 0.056], ["Si", 0.5003, 0.8334, 0.0562], ["Si", 0.5, 0.3333, 0.0561], ["Si", 0.6668, 0.6668, 0.0564], ["Si", 0.8336, 0.0013, 0.0552], ["Si", 0.6676, 0.1669, 0.0558], ["Si", 0.832, 0.4989, 0.0556], ["Si", 0.0004, 0.8338, 0.0557], ["Si", 0.0001, 0.3335, 0.0559], ["C", 0.1667, 0.5, 0.0701], ["C", 0.3333, 0.8333, 0.0701], ["C", 0.1667, 1.0, 0.0701], ["C", 0.3333, 0.3333, 0.0701], ["C", 0.5, 0.6667, 0.0701], ["C", 0.5, 0.1667, 0.0701], ["C", 0.6667, 0.5, 0.0701], ["C", 0.8333, 0.8333, 0.0701], ["C", 0.6667, 1.0, 0.0701], ["C", 0.8333, 0.3333, 0.0701], ["C", 0.0, 0.6667, 0.0701], ["C", 0.0, 0.1667, 0.0701], ["Si", 0.1667, 0.5, 0.1124], ["Si", 0.3333, 0.8333, 0.1124], ["Si", 0.1667, 1.0, 0.1124], ["Si", 0.3333, 0.3333, 0.1124], ["Si", 0.5, 0.6667, 0.1124], ["Si", 0.5, 0.1667, 0.1124], ["Si", 0.6667, 0.5, 0.1124], ["Si", 0.8333, 0.8333, 0.1124], ["Si", 0.6667, 1.0, 0.1124], ["Si", 0.8333, 0.3333, 0.1124], ["Si", 0.0, 0.6667, 0.1124], ["Si", 0.0, 0.1667, 0.1124], ["C", 0.1667, 0.6667, 0.1265], ["C", 0.3333, 0.0, 0.1265], ["C", 0.1667, 0.1667, 0.1265], ["C", 0.3333, 0.5, 0.1265], ["C", 0.5, 0.8333, 0.1265], ["C", 0.5, 0.3333, 0.1265], ["C", 0.6667, 0.6667, 0.1265], ["C", 0.8333, 0.0, 0.1265], ["C", 0.6667, 0.1667, 0.1265], ["C", 0.8333, 0.5, 0.1265], ["C", 0.0, 0.8333, 0.1265], ["C", 0.0, 0.3333, 0.1265], ["Si", 0.1667, 0.6667, 0.1686], ["Si", 0.3333, 0.0, 0.1686], ["Si", 0.1667, 0.1667, 0.1686], ["Si", 0.3333, 0.5, 0.1686], ["Si", 0.5, 0.8333, 0.1686], ["Si", 0.5, 0.3333, 0.1686], ["Si", 0.6667, 0.6667, 0.1686], ["Si", 0.8333, 0.0, 0.1686], ["Si", 0.6667, 0.1667, 0.1686], ["Si", 0.8333, 0.5, 0.1686], ["Si", 0.0, 0.8333, 0.1686], ["Si", 0.0, 0.3333, 0.1686], ["C", 1.0, 0.5, 0.1825], ["C", 0.1667, 0.8333, 0.1825], ["C", 0.0, 0.0, 0.1825], ["C", 0.1667, 0.3333, 0.1825], ["C", 0.3333, 0.6667, 0.1825], ["C", 0.3333, 0.1667, 0.1825], ["C", 0.5, 0.5, 0.1825], ["C", 0.6667, 0.8333, 0.1825], ["C", 0.5, 1.0, 0.1825], ["C", 0.6667, 0.3333, 0.1825], ["C", 0.8333, 0.6667, 0.1825], ["C", 0.8333, 0.1667, 0.1825], ["Si", 1.0, 0.5, 0.2248], ["Si", 0.1667, 0.8333, 0.2248], ["Si", 0.0, 0.0, 0.2248], ["Si", 0.1667, 0.3333, 0.2248], ["Si", 0.3333, 0.6667, 0.2248], ["Si", 0.3333, 0.1667, 0.2248], ["Si", 0.5, 0.5, 0.2248], ["Si", 0.6667, 0.8333, 0.2248], ["Si", 0.5, 1.0, 0.2248], ["Si", 0.6667, 0.3333, 0.2248], ["Si", 0.8333, 0.6667, 0.2248], ["Si", 0.8333, 0.1667, 0.2248], ["C", 0.1667, 0.6667, 0.2389], ["C", 0.3333, 0.0, 0.2389], ["C", 0.1667, 0.1667, 0.2389], ["C", 0.3333, 0.5, 0.2389], ["C", 0.5, 0.8333, 0.2389], ["C", 0.5, 0.3333, 0.2389], ["C", 0.6667, 0.6667, 0.2389], ["C", 0.8333, 0.0, 0.2389], ["C", 0.6667, 0.1667, 0.2389], ["C", 0.8333, 0.5, 0.2389], ["C", 0.0, 0.8333, 0.2389], ["C", 0.0, 0.3333, 0.2389], ["H", 0.1667, 0.6667, 0.2628], ["H", 0.3333, 0.0, 0.2628], ["H", 0.1667, 0.1667, 0.2628], ["H", 0.3333, 0.5, 0.2628], ["H", 0.5, 0.8333, 0.2628], ["H", 0.5, 0.3333, 0.2628], ["H", 0.6667, 0.6667, 0.2628], ["H", 0.8333, 0.0, 0.2628], ["H", 0.6667, 0.1667, 0.2628], ["H", 0.8333, 0.5, 0.2628], ["H", 0.0, 0.8333, 0.2628], ["H", 0.0, 0.3333, 0.2628], ["Ge", 0.3349, 0.2437, 0.7826], ["Al", 0.3889, 0.8137, 0.7866], ["Al", 0.5161, 0.469, 0.8986], ["O", 0.3345, 0.1679, 0.964], ["O", 0.9954, 0.9987, 0.9619], ["Al", 0.3764, 0.0177, 0.674], ["Ge", 0.3322, 0.839, 0.9457], ["O", 0.35, 0.4711, 0.9058], ["Al", 0.964, 0.5231, 0.7326], ["O", 0.0886, 0.4061, 0.9159], ["O", 0.4602, 0.7094, 0.7052], ["O", 0.0096, 0.7804, 0.8076], ["O", 0.7076, 0.7154, 0.8096], ["O", 0.0546, 0.8709, 0.9114], ["Ge", 0.7104, 0.7339, 0.8491], ["O", 0.821, 0.667, 0.9637], ["O", 0.455, 0.1154, 0.708], ["O", 0.6799, 0.8513, 0.6483], ["O", 0.1882, 0.4229, 0.7145], ["O", 0.2649, 0.8482, 0.691], ["O", 0.0049, 0.5979, 0.8512], ["Ge", 0.1302, 0.5671, 0.831], ["O", 0.4455, 0.3562, 0.8116], ["O", 0.6796, 0.6205, 0.7584], ["O", 0.8531, 0.2026, 0.9602], ["O", 0.8487, 0.1633, 0.6466], ["O", 0.294, 0.1178, 0.6524], ["O", 0.9139, 0.5841, 0.7647], ["O", 0.6956, 0.8662, 0.7507], ["O", 0.8272, 0.3778, 0.9092], ["O", 0.9307, 0.6001, 0.6977], ["Al", 0.8308, 0.0137, 0.6689], ["Ge", 0.9978, 0.7573, 0.6728], ["O", 0.9777, 0.4654, 0.649], ["Ge", 0.1347, 0.2436, 0.7261], ["O", 0.9974, 0.507, 0.9633], ["Ge", 0.0282, 0.7716, 0.8463], ["Al", 0.6466, 0.0475, 0.7891], ["O", 0.0017, 0.4077, 0.8106], ["Al", 0.4697, 0.1628, 0.9438], ["O", 0.6594, 0.855, 0.8625], ["Ge", 0.6649, 0.2646, 0.8908], ["O", 0.7567, 0.4946, 0.8073], ["O", 0.1562, 0.3427, 0.6474], ["Al", 0.8497, 0.4097, 0.7867], ["O", 0.4526, 0.2318, 0.7557], ["Al", 0.2133, 0.884, 0.898], ["O", 0.5281, 0.2995, 0.9077], ["O", 0.2306, 0.6981, 0.8046], ["O", 0.1984, 0.8909, 0.8595], ["Al", 0.5904, 0.8932, 0.7243], ["O", 0.8474, 0.6656, 0.6484], ["O", 0.1401, 0.819, 0.6464], ["Al", 0.0001, 0.3195, 0.6667], ["Al", 0.8156, 0.1935, 0.7262], ["Al", 0.1284, 0.0858, 0.6754], ["O", 0.3439, 0.6924, 0.9627], ["Al", 0.8333, 0.6746, 0.7838], ["O", 0.4575, 0.0091, 0.7884], ["Al", 0.2032, 0.331, 0.9276], ["O", 0.6332, 0.295, 0.9625], ["O", 0.2275, 0.9235, 0.7521], ["O", 0.592, 0.5342, 0.8583], ["O", 0.8822, 0.7826, 0.8613], ["O", 0.4597, 0.4602, 0.7202], ["Al", 0.236, 0.5606, 0.8968], ["Al", 0.6558, 0.5726, 0.7201], ["Al", 0.4577, 0.0636, 0.7497], ["O", 0.1529, 0.6219, 0.7349], ["O", 0.5129, 0.5099, 0.964], ["Ge", 0.3595, 0.5487, 0.7294], ["O", 0.7274, 0.0184, 0.7], ["Ge", 0.772, 0.0291, 0.8804], ["O", 0.016, 0.1658, 0.6883], ["O", 0.1769, 0.3393, 0.9645], ["O", 0.8554, 0.9918, 0.9094], ["Ge", 0.0194, 0.0036, 0.9233], ["O", 0.8789, 0.3508, 0.7507], ["O", 0.4196, 0.8635, 0.7426], ["O", 0.6757, 0.3376, 0.6494], ["O", 0.6381, 0.2976, 0.8537], ["O", 0.5104, 0.5179, 0.6499], ["O", 0.2365, 0.3058, 0.7616], ["O", 0.7379, 0.2298, 0.8036], ["O", 0.6626, 0.8163, 0.9631], ["Ge", 0.9301, 0.3634, 0.9385], ["O", 0.9805, 0.0016, 0.6469], ["Ge", 0.607, 0.4117, 0.8309], ["O", 0.3677, 0.9992, 0.9195], ["Al", 0.7929, 0.4239, 0.6787], ["O", 0.0411, 0.9099, 0.6936], ["O", 0.8865, 0.1625, 0.8556], ["Al", 0.1111, 0.9185, 0.781], ["O", 0.6489, 0.0904, 0.8919], ["O", 0.6538, 0.6326, 0.9116], ["O", 0.4885, 0.9987, 0.9641], ["O", 0.2546, 0.7332, 0.9095], ["O", 0.4124, 0.6266, 0.7648], ["Al", 0.4558, 0.2839, 0.7159], ["Al", 0.5996, 0.722, 0.7777], ["O", 0.2064, 0.0842, 0.7982], ["Ge", 0.2412, 0.8018, 0.7272], ["O", 0.6566, 0.4121, 0.7073], ["Al", 0.8705, 0.9886, 0.7643], ["O", 0.9551, 0.1466, 0.7418], ["O", 0.8346, 0.0655, 0.7956], ["O", 0.1582, 0.1697, 0.9112], ["O", 0.1824, 0.8322, 0.964], ["O", 0.5595, 0.8493, 0.7979], ["O", 0.2312, 0.5444, 0.8582], ["O", 0.3856, 0.6777, 0.6492], ["O", 0.649, 0.0877, 0.7475], ["O", 0.4894, 0.0063, 0.6483], ["Al", 0.8857, 0.2167, 0.8196], ["O", 0.2504, 0.1904, 0.7072], ["Ge", 0.6675, 0.6646, 0.9492], ["Ge", 0.54, 0.6794, 0.6688], ["O", 0.6862, 0.7027, 0.6932], ["O", 0.9419, 0.8751, 0.7661], ["O", 0.8782, 0.3261, 0.6959]]}, "definitions": "The barrier for holes is the channel's valence edge less the insulator's, and that for electrons is the insulator's conduction edge less the channel's. By our own rule, the glass's valence edge passes over one filled level for every 20 anions, which in oxides usually puts it 0.2 to 0.7 eV under the highest, and with nitrogen can put it further. Its conduction edge passes over up to as many empty levels that are spread over fewer than ten atoms.", "run_times": ["r²SCAN and HSE06 on the channel's crystal (8 atoms): 8 s on 16 vCPUs (Intel Xeon).", "melt, quench and vibrations of the glass with PET-MAD, 6 runs (116 atoms): 2,377 to 3,209 s each on 4 vCPUs (AMD EPYC).", "r²SCAN relaxation of the glass in the DFT code, 6 runs (116 atoms): 170 to 387 s each on 16 vCPUs (AMD EPYC, Intel Xeon).", "levels of the glass in the DFT code, once with HSE06 and twice with dielectric-dependent PBE0, 6 runs (116 atoms): 204 to 743 s each on 16 vCPUs (AMD EPYC, Intel Xeon).", "melt and quench of the insulator on the channel with PET-MAD, 10 runs (288 atoms): 1,035 to 1,558 s each on 16 vCPUs (AMD EPYC).", "r²SCAN relaxation of the stack in the DFT code, 10 runs (384 atoms): 183 to 391 s each on 16 vCPUs (AMD EPYC, Intel Xeon)."]}